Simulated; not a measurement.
{"material": "anatase TiO₂ with 1 Dy for Ti and 1 Ta for Ti in 8 formula units, in the lowest arrangement found, stress-free", "wanted": "its permittivity, soft modes and gap, as a capacitor's dielectric", "series": ["anatase TiO₂ with 1 M for Ti and 1 Ta for Ti in 8 formula units, in the lowest arrangement found, stress-free: M changes", "anatase TiO₂ with 1 Dy for Ti in 8 formula units, made neutral, in the lowest arrangement found, stress-free: what makes it neutral changes", "anatase TiO₂ with 1 Dy for Ti and 1 M for Ti in 8 formula units, in the lowest arrangement found, stress-free: M changes", "anatase TiO₂ with n times 1 Dy for Ti and 1 Ta for Ti, in the lowest arrangement found, stress-free: the share changes"], "method": "Plane-wave PAW DFT in VASP 6.6.1 (a patched build, r10), at 0 K and without spin, in a neutral periodic cell, Ti₆DyTaO₁₆. It has a cutoff of 600 eV, mostly the GW potentials, a correction for Pulay stress, and 8 k-points, moved a quarter of a step off Γ. The 4f shell of Dy is held in the core. The learned potential PET-MAD relaxed all 3 distinct arrangements of the added and missing atoms. It then searched for distortions from 40 shaken starts, and PBEsol relaxed its lowest 3 minima and went on from the lowest. Each functional relaxed the atoms and the lattice itself, and went on downhill wherever a vibration at Γ was unstable, alone or with a strain, whose stiffness was taken from the learned potential. So only distortions with this cell's period were tried. Force constants are by central differences: along all 69 directions in PBEsol, and along the soft and polar ones (15 in r²SCAN+rVV10 and 21 in the LDA) in the others, with PBEsol's between the rest. Optical permittivities and Born charges are by perturbation theory, which VASP doesn't have for meta-GGAs. So each permittivity that is labelled r²SCAN+rVV10 has that functional's structure and forces, but PBEsol's optical part and Born charges on that structure. For fields of 1 MV/cm, the atoms are relaxed at fixed strain under the field's forces on their zero-field Born charges, with the symmetry that the field leaves. Gaps are on a finer mesh through Γ. A hybrid's is for the r²SCAN+rVV10 structure, as PBEsol's gap there plus the hybrid's change from it on a coarse mesh. The dielectric-dependent hybrid is PBE0 with its share of exact exchange set to 1 over PBEsol's mean optical permittivity there.", "definitions": "Permittivities are relative and at fixed strain, for one domain with classical ions at 0 K, and have no part from moving walls, hopping defects or carriers. a, b and c are the conventional axes of the ideal anatase structure, as this cell deforms them. Where it shears them, values along a, b and c are along the three perpendicular directions that lie nearest to them. A mean is a third of the trace. A numerical range is for every force constant being 0.1 eV/Å² stiffer or softer, and a permittivity is given as over a value where a direction that carries a dipole is too flat to resolve. The permittivity between two fields is the change in electric displacement over the change in field, each applied to the relaxed cell. An axis's soft mode is the lowest transverse vibration that gives at least a tenth of the ions' permittivity along it, or else the one that gives most. Where several give about a tenth, a slight change in the forces can change which that is. A negative frequency is an imaginary one. A polar distortion is one that allows a polarisation which the ions on their ideal sites wouldn't, and may be only a dopant's off-centring. Shifts are from the nearest ideal sites, less the anions' mean shift. Their polarisation has no part from the electrons, and includes that of the atoms that move around a dopant or vacancy, which isn't ferroelectricity. Space groups hold within 0.012 Å, and coordinations are Hoppe's effective ones. A cell's framework is the bonds of the cations on Ti's sites, up to 1.3 times each one's mean length. The cell counts as its phase while it keeps most of the ideal framework's bonds, gains few others, and keeps roughly its shape, so it may be tilted, distorted, or rebuilt around a dopant.", "known_errors": ["Against measurements, where the first method is judged by marks that were set beforehand. In these checks alone, a cell with any polar distortion counts as having a 1/ε of 0, since none of the measured crystals is ferroelectric.", "1/ε of rutile, anatase, SnO₂ and GeO₂ at room temperature, in r²SCAN+rVV10, PBEsol and the LDA: 7 values are off by a mean 27%, 31% and 21%, or with signs −23%, −31% and −19% (mark 20%). That misses.", "1/ε of rutile, titanates and BaZrO₃ under 50 K, in r²SCAN+rVV10, PBEsol and the LDA: 6 values are off by a mean 32%, 49% and 31%, or with signs −27%, −49% and −2.7% (mark 20%). That misses.", "1/ε between undoped oxides or their axes, in r²SCAN+rVV10, PBEsol and the LDA: 20 changes are off by 23%, 24% and 26% of their mean size (mark 50%); the sign is right in 20, 20 and 20 of 20 (mark 80%). That passes. Scored again afterwards, with each polar cell's own permittivity: 20 changes are off by 24%, 26% and 26% of their mean size; the sign is right in 20, 19 and 20 of 20.", "1/ε with doping or alloying, in rutile, perovskites and MgO, where Al in rutile has only a sign, in r²SCAN+rVV10, PBEsol and the LDA: 7 changes are off by 132%, 122% and 136% of their mean size (mark 50%); the sign is right in 8, 5 and 7 of 10 (mark 80%). That misses. Scored again afterwards, with each polar cell's own permittivity: 7 changes are off by 62%, 72% and 63% of their mean size; the sign is right in 8, 6 and 7 of 10.", "SrTiO₃'s permittivity between ±1 MV/cm at room temperature, from a fit that is probably extrapolated, and which of two directions in rutile a field lowers more, in r²SCAN+rVV10, PBEsol and the LDA: 1 value is off by 39%, 54% and 17%, or with signs 39%, 54% and 17% (mark 30%); the sign is right in 1, 1 and 1 of 1 (mark 100%). That misses.", "Undoped oxides' soft modes at room temperature, in r²SCAN+rVV10, PBEsol and the LDA: 11 values are off by a mean 17%, 27% and 15%, or with signs −14%, −27% and −9% (mark 15%). That misses.", "Undoped oxides' lattice constants at room temperature, in r²SCAN+rVV10, PBEsol and the LDA: 12 values are off by a mean 0.2%, 0.3% and 1.2%, or with signs −0.2%, −0.3% and −1.2% (mark 0.5%). That passes.", "Undoped oxides' optical permittivity, which for the first method is PBEsol's on its structure, in r²SCAN+rVV10, PBEsol and the LDA: 7 values are off by a mean 15%, 16% and 15%, or with signs 15%, 16% and 15% (mark 10%). That misses.", "Undoped oxides' gaps, mostly optical ones, in HSE06, the dielectric-dependent hybrid, r²SCAN+rVV10, PBEsol and the LDA: 18 values are off by a mean 8%, 6%, 29%, 42% and 40%, or with signs −2.6%, 3.0%, −29%, −42% and −40% (mark 10%); 11 changes are off by 38%, 20%, 38%, 48% and 43% of their mean size (mark 50%); the sign is right in 10, 11, 10, 9 and 10 of 11 (mark 80%). That passes.", "A ferroelectric cell's permittivity is that of one frozen domain. So a dopant or strain that makes it more polar can lower it here, and yet raise it at room temperature, by bringing the Curie point nearer. No such permittivity has a check against measurements.", "A finer k-mesh moved a soft mode's force constant by up to 0.1 eV/Å² in rutile, anatase and SrTiO₃, which is about 3% of a permittivity of 100, and 30% of one of 1,000. Equivalent axes can differ by as much. Four cases were repeated whole on finer meshes, which moved their gaps by under 1%.", "In the first 63 repeats in Quantum ESPRESSO, with other potentials, PBEsol's 1/ε differed by a median 3%. Soft crystals differed more: KTaO₃'s permittivity was about 330 here and 2,500 there, and BaO's 109 and 75.", "A doped cell is one arrangement, and not an average over them. So the arrangement, and the cell's shape, can decide the sign of a change, and of a trend with the share.", "The learned potential slightly favours polar forms. Of the first 135 cells that were searched again from another seed, two ended lower, by 1 and 4 meV per formula unit. "], "doubts": ["Some of these results are doubtful; see the notes after them."], "static_permittivity_along_a_b_c": {"r²SCAN+rVV10": [59.8, 53.1, 23.0], "PBEsol": [59.3, 58.5, 24.1], "LDA": [127, 48.8, 21.7]}, "mean_static_permittivity": {"r²SCAN+rVV10": 45.3, "PBEsol": 47.3, "LDA": 65.9}, "principal_static_permittivities": {"r²SCAN+rVV10": [21.6, 53.1, 61.1], "PBEsol": [22.5, 58.5, 60.8], "LDA": [21.7, 48.8, 127]}, "optical_permittivity_along_a_b_c": {"PBEsol on the r²SCAN+rVV10 structure": [5.97, 6.16, 5.45], "PBEsol": [5.94, 6.14, 5.45], "LDA": [6.09, 6.23, 5.5]}, "along a (the most polarisable axis in PBEsol)": {"static_permittivity's_numerical_range": {"r²SCAN+rVV10": [56.9, 72.5], "PBEsol": [57.1, 63.4], "LDA": [103, "no upper bound"]}, "permittivity_between_fields_of_±1_MV_per_cm": {"r²SCAN+rVV10": 97.3, "PBEsol": 104, "LDA": 78.3}, "polarisation_gained_in_each_field_uC_per_cm2": {"r²SCAN+rVV10": [4.64, 12.41], "PBEsol": [4.84, 13.37], "LDA": [6.84, 6.84]}, "energy_stored_in_each_field_J_per_cm3": {"r²SCAN+rVV10": [2.22, 2.27], "PBEsol": [2.37, 2.47], "LDA": [2.89, 2.89]}}, "soft_mode_along_a_b_c_per_cm": {"r²SCAN+rVV10": [127, 137, 269], "PBEsol": [124, 126, 263], "LDA": [30, 240, 267]}, "its_share_of_the_ions'_permittivity": {"r²SCAN+rVV10": [0.22, 0.2, 0.19], "PBEsol": [0.21, 0.21, 0.2], "LDA": [0.31, 0.35, 0.19]}, "the_cell's_lowest_and_highest_optical_vibration_per_cm": {"PBEsol": [45, 905]}, "gap_eV": {"r²SCAN+rVV10": 2.52, "PBEsol": 2.12, "LDA": 2.09, "HSE06": 3.66, "dielectric-dependent hybrid": 3.67}, "dielectric-dependent_hybrid's_share_of_exact_exchange": 0.171, "space_group": {"r²SCAN+rVV10": "P1, with a polar distortion", "PBEsol": "P1, with a polar distortion", "LDA": "Cm, whose arrangement is itself polar"}, "a_b_c_A": {"r²SCAN+rVV10": [3.844, 3.784, 10.1], "PBEsol": [3.842, 3.783, 10.102], "LDA": [3.8, 3.755, 10.037]}, "angles_deg": {"r²SCAN+rVV10": [90.4, 89.9, 90.0], "PBEsol": [90.4, 89.9, 90.1], "LDA": [90.7, 90.0, 90.0]}, "volume_per_formula_unit_A3": {"r²SCAN+rVV10": 36.73, "PBEsol": 36.71, "LDA": 35.8}, "mean_polar_shift_of_Ti_along_a_b_c_A": {"r²SCAN+rVV10": [0.016, 0.005, -0.059], "PBEsol": [0.018, 0.006, -0.057], "LDA": [0.0, 0.014, -0.058]}, "polarisation_of_the_ions'_shifts_by_formal_charges_uC_per_cm2": {"r²SCAN+rVV10": 5.0, "PBEsol": 4.9, "LDA": 4.9}, "what_explains_them_in_r²SCAN+rVV10": {"by_element": {"Ti": {"mean_bond_A": 1.939, "shortest_bond_A": 1.792, "coordination": 5.7, "largest_shift_A": 0.29, "mean_PBEsol_born_charge_along_a_b_c_e": [6.19, 6.27, 5.24]}, "Dy": {"mean_bond_A": 2.213, "shortest_bond_A": 2.138, "coordination": 5.8, "largest_shift_A": 0.07, "mean_PBEsol_born_charge_along_a_b_c_e": [4.15, 3.87, 4.3]}, "Ta": {"mean_bond_A": 1.972, "shortest_bond_A": 1.92, "coordination": 5.9, "largest_shift_A": 0.14, "mean_PBEsol_born_charge_along_a_b_c_e": [7.18, 8.79, 7.01]}, "O": {"largest_shift_A": 0.55, "mean_PBEsol_born_charge_along_a_b_c_e": [-3.03, -3.14, -2.67]}}, "framework's_bonds": {"ideal": 48, "lost": 1, "new": 0}, "valence_edge": {"over_the_mean_potential_at_the_oxygen_cores_eV": 122.36, "elements'_shares": {"O": 0.97}}, "conduction_edge": {"over_the_mean_potential_at_the_oxygen_cores_eV": 124.87, "elements'_shares": {"Ti": 0.92, "Ta": 0.05}}}, "changes": {"from": "anatase TiO₂, stress-free", "1000 over the mean static permittivity": {"r²SCAN+rVV10": 1.1, "PBEsol": 1.9, "LDA": -7.2, "methods_agree_on_the_sign": "no"}, "the permittivity between fields of ±1 MV/cm along the most polarisable axis": {"r²SCAN+rVV10": 40.0, "PBEsol": 41.4, "LDA": 25.2, "methods_agree_on_the_sign": "yes"}, "the gap, in eV": {"r²SCAN+rVV10": -0.03, "PBEsol": -0.02, "LDA": -0.02, "HSE06": -0.03, "dielectric-dependent hybrid": 0.17, "methods_agree_on_the_sign": "no"}}, "r²SCAN+rVV10_structure": {"cell_A": [[3.843, 3.782, -0.016], [3.846, -3.785, 0.014], [-0.012, 0.029, -10.1]], "fractional_positions": {"Ti": "0.9992 0.5013 0.5280; 0.2371 0.2599 0.2348; 0.0039 0.9957 0.9957; 0.2677 0.7574 0.7622; 0.7615 0.2518 0.7625; 0.4955 0.4880 0.9960", "Dy": "0.4924 0.0087 0.5017", "Ta": "0.7469 0.7506 0.2353", "O": "0.9978 0.4942 0.2366; 0.0145 0.4846 0.7233; 0.0039 0.9944 0.8040; 0.4960 0.0028 0.2805; 0.2649 0.2323 0.0374; 0.2107 0.2898 0.4357; 0.5097 0.9907 0.7323; 0.0012 0.9982 0.1962; 0.2251 0.7506 0.5725; 0.2410 0.7350 0.9612; 0.5053 0.4947 0.8039; 0.7492 0.2769 0.5714; 0.7360 0.7623 0.0366; 0.7800 0.7215 0.4345; 0.7653 0.2596 0.9615; 0.4954 0.4991 0.1960"}}, "notes_on_the_results": {"doubts": ["In the LDA a vibration that carries a dipole is so soft that the static permittivity along a (the most polarisable axis in PBEsol) is uncertain by more than 20%.", "The cell has a polar distortion in r²SCAN+rVV10 and PBEsol but not in the LDA, so their static permittivities may lie on opposite sides of a polar instability.", "In r²SCAN+rVV10 and PBEsol a field of 1 MV/cm seems to switch the cell to another polarisation or form, which may even lie slightly lower, so the permittivity between the fields includes that jump, and may not be reversible.", "In r²SCAN+rVV10, PBEsol and the LDA the cell is polar, so its permittivity may be a frozen ferroelectric's, and far from that at room temperature."]}, "run_times": ["a search with the learned potential PET-MAD (24 atoms): 138 s on 16 vCPUs (AMD EPYC).", "PBEsol relaxation in VASP, 4 runs (24 atoms): 333 to 877 s each on 16 vCPUs (AMD EPYC, Intel Xeon).", "PBEsol forces on displaced atoms in VASP, 6 runs (24 atoms): 929 to 1,787 s each on 16 vCPUs (AMD EPYC).", "r²SCAN+rVV10 relaxation in VASP (24 atoms): 1,364 s on 16 vCPUs (AMD EPYC).", "PBEsol permittivity and Born charges by perturbation theory in VASP, 2 runs (24 atoms): 607 to 622 s each on 16 vCPUs (AMD EPYC, Intel Xeon).", "r²SCAN+rVV10 forces on displaced atoms in VASP, 4 runs (24 atoms): 1,053 to 1,238 s each on 16 vCPUs (AMD EPYC).", "r²SCAN+rVV10 relaxation under constant forces in VASP, 3 runs (24 atoms): 955 to 1,277 s each on 16 vCPUs (AMD EPYC).", "r²SCAN+rVV10 levels on a fine mesh in VASP (24 atoms): 718 s on 16 vCPUs (AMD EPYC).", "PBEsol relaxation under constant forces in VASP, 2 runs (24 atoms): 224 to 421 s each on 16 vCPUs (Intel Xeon).", "PBEsol levels on a fine mesh in VASP, 2 runs (24 atoms): 356 to 410 s each on 16 vCPUs (AMD EPYC).", "LDA relaxation in VASP (24 atoms): 612 s on 16 vCPUs (AMD EPYC).", "LDA forces on displaced atoms in VASP, 3 runs (24 atoms): 165 to 590 s each on 16 vCPUs (AMD EPYC, Intel Xeon).", "LDA permittivity and Born charges by perturbation theory in VASP (24 atoms): 742 s on 16 vCPUs (AMD EPYC).", "LDA relaxation under constant forces in VASP (24 atoms): 317 s on 16 vCPUs (AMD EPYC).", "LDA levels on a fine mesh in VASP (24 atoms): 262 s on 16 vCPUs (Intel Xeon).", "HSE06 single point in VASP (24 atoms): 1,369 s on 32 vCPUs (AMD EPYC).", "dielectric-dependent hybrid single point in VASP (24 atoms): 1,069 s on 32 vCPUs (AMD EPYC)."]}